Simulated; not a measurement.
{"formula": "VRuRhGe", "space_group": "I-4m2", "property": "magnetic ground state among collinear orders", "method": {"name": "r²SCAN", "program": "dft", "known_error": "On metals of V to Ni other than oxides and halides in our tests, it told rightly whether a magnet has a net moment or is an antiferromagnet in 82 of 96, made strong magnets' net moments 14% too large on average, and gave moments to 13 of 22 that have no magnetic order. Its competing phases and elements may have used any of our builds. Put on one zero, their energies agreed within 0.13 meV per atom in nine of ten, but about one magnetic run in fifty ended in another state."}, "notes": ["The moments are spins alone, and a site's is that within a sphere whose radius is about 0.4 of its atom's shortest bond.", "The polarisation is averaged over about 0.1 eV.", "Moments that are too large can reverse the polarisation's sign, as they do in iron.", "In our tests r²SCAN made most magnetic metals' net moments too large, a few by over half. A weak moment can be several times too large, and even a large one may not be real."], "caution": "Some of these results are doubtful; see the notes after them.", "structure": {"cell": {"a": 3.971, "c": 6.885}, "sites": [["V", "2a", 0, 0, 0], ["Ru", "2c", 0, 0.5, 0.25], ["Rh", "2d", 0, 0.5, 0.75], ["Ge", "2b", 0, 0, 0.5]], "relaxed_in": "r²SCAN", "starting_structure": "a calculated one from the Alexandria database"}, "values": {"magnetic_order": "ferromagnetic", "kind_of_order_is_decided_in_this_method": true, "net_moment_μB_per_formula_unit": 0.51, "magnetisation_T": 0.11, "site_moments_μB": {"V": [0.97, -0.02]}, "spin_polarisation_at_fermi_level_percent": 23, "list_of_orders": [{"order": "parallel spins (0.3 μB on V)", "energy_meV_per_magnetic_atom": 0}, {"order": "parallel spins (0.6 μB on only half of the V)", "energy_meV_per_magnetic_atom": 0.6}, {"order": "no moments", "energy_meV_per_magnetic_atom": 1.0}]}, "ground_state": {"method": "r²SCAN", "program": "dft", "energy_above_hull_meV_per_atom": 51}, "notes_on_the_results": {"notes": ["By their coarse meshes of k-points, the list's energies can be several meV off.", "DFT often gives a metal weak moments that the real one lacks, so this one's may not be real.", "This is the lowest state found from six collinear starts. The list's distances and energies, per magnetic atom, are from rougher runs with fewer k-points, on the structure relaxed from parallel spins. With the two compared states relaxed and with the full k-points, the best other state lies 26 meV per magnetic atom higher. The atoms that count as magnetic here are half of the V.", "In its magnetic order, a distortion shifts atoms by up to 0.10 Å, which is averaged out in the structure that is given."]}}